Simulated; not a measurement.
{"material": "amorphous SiO₂/largely crystalline HfO₂ with an oxide layer of 75% Sm and 25% Ta", "family": "dipole layers between amorphous silica and largely crystalline hafnia", "design": {"dopant": "Sm", "codopant": "Ta", "share": 25}, "added_cations_1e14_per_cm2": {"Sm": 5.44, "Ta": 1.81}, "method": "Learned potentials made this structure. NEP89 quenched the two films, and PET-MAD relaxed them, and then, with every mass set to 25 u, melted the middle of the stack at 5000 K, held it at 3200 K for 4.5 ps, cooled it to 1400 K in 9 ps and then to 100 K, and relaxed it. r²SCAN in our DFT code at 500 eV (PAW, Γ point, dipole correction) then relaxed it for up to 12 steps, towards 0.12 eV/Å. Atoms tagged 0 stayed where the potentials put them, and those tagged 2 moved as one body. The undoped stacks' and crystalline oxides' values were calculated beforehand in our DFT code, with the same PAW files. A threshold shift is the vacuum step of a blank, which is the same stack with a layer of HfO₂, less this stack's. The learned potential is poor for open 4f shells, so it melted Y in place of Sm, and only the DFT relaxation tells the two apart. There Sm is trivalent, with its 4f electrons held in the core, so their levels are left out of the gap.", "check_against_measurements": "This method missed its check: for six elements, differences between mean shifts were 0.32 V off, where 0.25 was allowed and predicting no change gives 0.44. That supports a large change's direction, and not its size. The other quantities are unchecked. No measured shift was compared for Sm.", "limits": "There is no silicon channel, gate metal or fixed charge, and the layer was put at the interface by hand. The potentials have no explicit long-range electrostatics. PET-MAD's energies favour large dipoles more than r²SCAN's do, so it probably exaggerates differences between layers. The slab's free faces can set its gap. The melt's height is fixed by an assumed volume for each oxide, which the added thickness mostly repeats.", "note": "This is one small glass. Its step scatters from glass to glass by 0.6 to 1.2 V, depending on the layer, so only the mean of many is a prediction. A state's shares are as our DFT code divides it among the atoms, and another division would give other shares.", "caution": "Some of these results are doubtful; see the notes after them.", "zero_of_the_shifts": "The blank only adds HfO₂ to HfO₂, which should shift nothing, yet its vacuum step lies 0.26 ± 0.05 V from that of the stack with no layer, for an unknown cause. So the zero of these shifts is unsure by about that much, and those from the blank were mostly more negative than the measured ones.", "threshold_shift_of_all_cells_V": {"mean": -0.351, "standard_error": 0.07, "cells": 128, "mean_from_the_stack_with_no_layer": -0.087}, "r2SCAN": {"vacuum_step_hafnia_less_silica_eV": -1.936, "slab_gap_eV": 3.706, "highest_filled_state_shares": {"O": 0.94, "Si": 0.0, "Hf": 0.03, "Sm": 0.02, "Ta": 0.01}, "lowest_empty_state_shares": {"O": 0.43, "Si": 0.0, "Hf": 0.57, "Sm": 0.0, "Ta": 0.0}, "threshold_shift_V": 0.566, "largest_force_left_eV_per_angstrom": 1.173, "dopants": {"Sm": {"effective_coordination_number": 5.41, "oxygen_bond_angstrom": 2.327, "share_of_its_oxygens_on_Si": 0.54, "share_of_its_oxygens_on_Hf": 0.54}, "Ta": {"effective_coordination_number": 4.53, "oxygen_bond_angstrom": 1.915, "share_of_its_oxygens_on_Si": 0.2, "share_of_its_oxygens_on_Hf": 0.6}}, "Si_O_Si_bridges": 38, "oxygens_on_one_Si": 20, "O_O_bonds": 0}, "structure_from_the_learned_potentials": {"cell_angstrom": [10.5, 10.5, 29.0], "elements": "O O Si O O O O Si Si O O Si O O O Si O O Si Si Si O O Si O O O Si O O Si Si O O O O O Si Si O O O Si Si O O Si O O Si O O O O O O O O O Si O Si Si O O O O Si Si O O Si Hf O O O Hf Hf O O O Hf O Hf O Hf Hf O O Hf Hf O O O O Hf O O O O Hf Hf O Hf Hf O O O O O O O O O Hf Hf Hf Hf O O O O O Hf O O Hf O O O O Hf O O O Hf Hf O O O Hf O O O Sm Sm O O Ta O O O O O O O Sm O O Ta Sm O O Sm O Sm", "tags": "1000101110101100011011011111001100111011010100010001010111100101000010001122121211112122222221222112121221121122111212221221111111121222112212211111111111111111111111", "positions_angstrom": [[1.906, 3.189, 12.534], [0.514, 7.755, 7.857], [7.578, 5.099, 5.896], [5.448, 2.96, 7.25], [0.093, 1.252, 11.983], [6.96, 9.418, 5.679], [8.268, 7.605, 12.892], [4.319, 1.513, 14.61], [2.781, 0.501, 9.439], [1.35, 4.02, 5.312], [2.572, 6.668, 13.715], [0.034, 3.964, 6.296], [1.715, 1.61, 10.09], [8.964, 7.531, 17.788], [3.249, 5.728, 5.542], [6.077, 6.374, 8.15], [7.47, 6.648, 5.322], [9.696, 5.968, 9.483], [1.043, 2.415, 11.344], [3.808, 7.034, 6.306], [9.772, 5.078, 10.816], [8.476, 4.288, 11.307], [5.039, 7.69, 5.477], [3.858, 7.682, 13.91], [4.346, 3.934, 9.508], [7.959, 10.093, 10.2], [0.415, 3.861, 10.725], [7.454, 2.977, 11.142], [6.71, 7.757, 7.583], [0.316, 5.029, 7.487], [7.897, 0.721, 9.101], [4.164, 10.157, 12.21], [4.504, 6.445, 7.68], [2.979, 3.756, 7.383], [1.158, 2.01, 16.111], [3.449, 10.33, 10.759], [5.295, 7.107, 13.694], [4.164, 3.02, 8.207], [10.474, 0.078, 13.128], [9.039, 0.238, 13.843], [4.05, 3.232, 5.059], [1.776, 6.113, 9.543], [5.555, 2.891, 5.644], [9.881, 7.528, 12.932], [9.461, 0.794, 8.49], [3.743, 1.508, 8.615], [9.966, 0.881, 6.96], [7.606, 2.236, 9.703], [0.534, 10.145, 6.648], [2.902, 4.169, 5.792], [2.411, 9.718, 8.387], [6.093, 5.981, 9.711], [6.595, 4.036, 5.132], [10.39, 7.213, 14.423], [0.008, 2.388, 6.684], [7.979, 5.806, 16.355], [3.401, 8.99, 13.068], [7.586, 1.876, 12.298], [5.673, 9.746, 12.124], [0.559, 6.25, 8.498], [9.084, 4.483, 5.73], [7.545, 7.158, 17.104], [1.488, 8.949, 7.302], [6.08, 3.796, 11.337], [8.576, 0.774, 6.15], [6.12, 1.372, 5.469], [6.996, 5.216, 7.431], [7.029, 0.372, 6.405], [5.195, 4.873, 10.524], [2.605, 8.134, 6.416], [6.599, 0.377, 8.029], [6.583, 7.89, 5.958], [6.683, 3.778, 19.688], [3.557, 0.414, 15.629], [6.473, 5.501, 23.933], [1.554, 0.253, 22.127], [3.313, 4.949, 18.265], [2.665, 9.0, 22.409], [9.978, 3.344, 14.131], [9.331, 3.751, 21.928], [1.051, 8.99, 16.128], [1.307, 3.346, 14.619], [3.912, 3.007, 17.723], [9.046, 7.477, 19.79], [4.031, 2.003, 23.897], [5.392, 3.628, 16.134], [0.079, 0.249, 23.514], [4.084, 0.253, 21.933], [9.28, 2.002, 23.888], [2.668, 2.002, 22.418], [7.915, 5.5, 22.405], [9.278, 5.505, 23.884], [6.475, 8.996, 23.933], [1.439, 4.1, 18.233], [1.222, 2.001, 23.941], [5.33, 0.247, 23.518], [4.082, 3.75, 21.934], [2.467, 9.086, 20.321], [1.644, 6.7, 17.578], [6.801, 3.748, 22.126], [5.472, 6.967, 20.165], [5.328, 7.248, 23.511], [1.139, 5.081, 15.599], [5.329, 3.749, 23.519], [7.917, 2.0, 22.411], [3.881, 7.242, 18.706], [0.124, 8.718, 19.623], [1.552, 3.751, 22.128], [5.025, 4.926, 19.527], [7.965, 9.054, 20.355], [9.329, 7.249, 21.922], [6.801, 0.249, 22.124], [7.465, 5.727, 20.271], [2.524, 5.585, 20.257], [4.86, 8.335, 17.242], [0.076, 3.75, 23.516], [6.413, 0.065, 19.858], [2.665, 5.502, 22.411], [1.221, 5.503, 23.935], [9.333, 0.254, 21.926], [7.562, 0.329, 18.266], [4.079, 7.248, 21.927], [6.474, 1.997, 23.937], [3.707, 1.35, 18.706], [1.99, 0.205, 18.063], [10.194, 1.455, 19.187], [1.015, 0.058, 19.863], [6.722, 3.167, 17.792], [6.619, 8.019, 16.061], [4.477, 5.335, 16.659], [3.682, 2.991, 14.92], [0.076, 7.25, 23.508], [7.688, 2.038, 20.29], [1.548, 7.251, 22.116], [4.031, 8.998, 23.884], [7.915, 8.999, 22.403], [1.575, 7.113, 15.504], [2.288, 1.794, 20.2], [6.799, 7.25, 22.116], [1.223, 8.997, 23.933], [1.75, 7.314, 19.526], [9.28, 9.001, 23.879], [4.03, 5.503, 23.889], [10.486, 6.035, 19.613], [10.172, 5.253, 17.381], [2.185, 5.473, 11.547], [3.629, 8.002, 15.59], [5.449, 8.886, 20.308], [1.727, 0.228, 16.006], [10.367, 6.189, 11.982], [4.83, 10.148, 18.083], [6.428, 7.273, 18.328], [6.675, 4.162, 14.717], [9.02, 3.832, 18.786], [4.22, 5.614, 11.522], [5.259, 1.77, 19.839], [8.099, 2.316, 14.406], [8.953, 2.009, 16.451], [5.822, 1.675, 15.19], [8.563, 1.929, 18.194], [7.696, 9.869, 12.213], [4.051, 1.036, 13.098], [10.418, 9.037, 12.452], [0.438, 3.609, 20.008], [1.221, 0.303, 14.121], [7.074, 6.276, 14.29]]}, "structure_after_r2SCAN": {"cell_angstrom": [10.5, 10.5, 29.0], "elements": "O O Si O O O O Si Si O O Si O O O Si O O Si Si Si O O Si O O O Si O O Si Si O O O O O Si Si O O O Si Si O O Si O O Si O O O O O O O O O Si O Si Si O O O O Si Si O O Si Hf O O O Hf Hf O O O Hf O Hf O Hf Hf O O Hf Hf O O O O Hf O O O O Hf Hf O Hf Hf O O O O O O O O O Hf Hf Hf Hf O O O O O Hf O O Hf O O O O Hf O O O Hf Hf O O O Hf O O O Sm Sm O O Ta O O O O O O O Sm O O Ta Sm O O Sm O Sm", "tags": "1000101110101100011011011111001100111011010100010001010111100101000010001122121211112122222221222112121221121122111212221221111111121222112212211111111111111111111111", "positions_angstrom": [[1.642, 2.902, 12.372], [0.514, 7.755, 7.857], [7.578, 5.099, 5.896], [5.448, 2.96, 7.25], [-0.071, 0.963, 11.688], [6.96, 9.418, 5.679], [8.346, 7.244, 12.578], [4.238, 1.073, 14.458], [2.702, 0.512, 9.364], [1.35, 4.02, 5.312], [2.668, 6.474, 13.485], [0.034, 3.964, 6.296], [1.558, 1.596, 9.82], [8.768, 6.915, 17.402], [3.249, 5.728, 5.542], [6.077, 6.374, 8.15], [7.47, 6.648, 5.322], [9.666, 5.966, 9.443], [0.814, 2.206, 11.12], [3.808, 7.034, 6.306], [9.752, 4.987, 10.711], [8.42, 4.325, 11.339], [5.039, 7.69, 5.477], [3.889, 7.542, 13.775], [4.328, 3.94, 9.524], [7.981, 10.03, 10.138], [0.206, 3.655, 10.521], [7.474, 2.929, 11.121], [6.71, 7.757, 7.583], [0.316, 5.029, 7.487], [7.904, 0.702, 9.087], [4.072, 9.913, 11.964], [4.504, 6.445, 7.68], [2.979, 3.756, 7.383], [1.244, 1.755, 16.145], [3.126, 10.361, 10.762], [5.435, 7.23, 13.574], [4.164, 3.02, 8.207], [10.35, -0.168, 12.904], [8.86, -0.156, 13.508], [4.05, 3.232, 5.059], [1.776, 6.043, 9.52], [5.555, 2.891, 5.644], [9.938, 7.239, 12.828], [9.461, 0.794, 8.49], [3.743, 1.508, 8.615], [9.966, 0.881, 6.96], [7.606, 2.235, 9.665], [0.534, 10.145, 6.648], [2.902, 4.169, 5.792], [2.411, 9.718, 8.387], [6.137, 5.97, 9.71], [6.595, 4.036, 5.132], [10.31, 6.722, 14.298], [0.008, 2.388, 6.684], [7.669, 5.647, 15.579], [3.348, 8.838, 12.953], [7.642, 1.842, 12.241], [5.43, 9.371, 11.492], [0.559, 6.25, 8.498], [9.084, 4.483, 5.73], [7.323, 6.807, 16.638], [1.488, 8.949, 7.302], [6.101, 3.78, 11.35], [8.576, 0.774, 6.15], [6.12, 1.372, 5.469], [6.996, 5.216, 7.431], [7.029, 0.372, 6.405], [5.241, 4.856, 10.496], [2.605, 8.134, 6.416], [6.599, 0.377, 8.029], [6.583, 7.89, 5.958], [6.493, 3.165, 19.361], [3.365, -0.043, 15.323], [6.33, 4.917, 23.604], [1.411, -0.331, 21.798], [3.208, 4.518, 17.945], [2.522, 8.416, 22.08], [9.772, 3.227, 14.69], [9.188, 3.167, 21.6], [0.902, 8.693, 15.609], [1.225, 2.884, 14.474], [3.811, 2.573, 17.474], [8.859, 6.886, 19.396], [3.888, 1.419, 23.569], [5.242, 3.2, 15.916], [-0.064, -0.335, 23.186], [3.941, -0.331, 21.604], [9.137, 1.418, 23.56], [2.525, 1.418, 22.089], [7.772, 4.916, 22.076], [9.135, 4.921, 23.556], [6.332, 8.412, 23.605], [1.347, 3.768, 17.774], [1.079, 1.417, 23.612], [5.187, -0.337, 23.189], [3.939, 3.166, 21.605], [2.309, 8.503, 20.012], [1.416, 6.408, 17.248], [6.658, 3.164, 21.798], [5.396, 6.363, 19.815], [5.185, 6.663, 23.183], [1.404, 4.706, 15.205], [5.186, 3.164, 23.19], [7.774, 1.415, 22.082], [3.703, 6.643, 18.459], [-0.068, 8.176, 19.32], [1.408, 3.166, 21.799], [4.883, 4.384, 19.272], [7.735, 8.422, 20.034], [9.186, 6.665, 21.593], [6.658, -0.335, 21.795], [7.36, 5.115, 19.947], [2.303, 4.966, 19.951], [4.748, 7.981, 17.146], [-0.067, 3.166, 23.188], [6.219, -0.476, 19.546], [2.522, 4.918, 22.083], [1.078, 4.919, 23.606], [9.19, -0.33, 21.598], [7.419, -0.238, 18.039], [3.936, 6.664, 21.599], [6.331, 1.413, 23.609], [3.566, 0.939, 18.457], [1.878, -0.338, 17.814], [10.096, 0.882, 18.971], [0.888, -0.535, 19.6], [6.646, 2.662, 17.438], [6.44, 8.054, 16.044], [4.334, 4.905, 16.345], [3.561, 2.549, 14.679], [-0.067, 6.666, 23.18], [7.604, 1.518, 19.969], [1.405, 6.667, 21.788], [3.888, 8.414, 23.555], [7.772, 8.415, 22.075], [1.582, 6.779, 15.251], [2.157, 1.266, 19.922], [6.656, 6.666, 21.787], [1.08, 8.413, 23.605], [1.548, 6.747, 19.231], [9.137, 8.417, 23.55], [3.887, 4.919, 23.56], [10.31, 5.514, 19.278], [9.97, 4.738, 16.675], [2.249, 5.194, 11.484], [3.588, 7.71, 15.455], [5.242, 8.3, 19.755], [1.564, -0.086, 15.833], [10.49, 5.959, 11.867], [4.686, 9.844, 17.865], [6.28, 6.565, 17.942], [6.464, 3.603, 14.445], [8.99, 3.238, 18.22], [4.345, 5.586, 11.56], [5.149, 1.335, 19.586], [7.961, 1.803, 14.444], [9.078, 0.943, 16.254], [5.68, 1.171, 15.177], [8.542, 1.291, 17.938], [7.448, 9.306, 12.008], [4.275, 0.739, 12.889], [10.573, 8.727, 12.443], [0.363, 3.213, 19.609], [0.948, 0.466, 13.965], [6.9, 5.537, 13.427]]}, "notes_on_the_results": {"known_limit": "Where our DFT code holds a lanthanide's 4f shell in the core, it uses pslibrary's PAW files with an added f projector. That projector was set by agreement with VASP, so a repeat in VASP isn't wholly independent. "}, "run_times": ["melt and quench of 2 cells with the learned potential PET-MAD, 64 runs (166 atoms): 3,091 to 5,809 s each on 4 vCPUs (AMD EPYC, Intel Xeon).", "r²SCAN relaxation in our DFT code, 128 runs (166 atoms): 147 to 1,119 s each on 16 vCPUs (AMD EPYC, Intel Xeon).", "HSE06 single point in our DFT code, 4 runs (166 atoms): 480 to 665 s each on 16 vCPUs (AMD EPYC)."]}